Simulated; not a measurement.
{"material": "GaN with Sc on 8.33% of the cation sites, as a (0001) film at -2% biaxial strain", "wanted": "its permittivity, stiffness and piezoelectric constants", "series": ["GaN with 4 Sc on cation sites, in a cell of 48 formula units, as a film: the strain changes", "GaN with 4 X on cation sites, in a cell of 48 formula units, as a film at -2% strain: the element X changes", "GaN with n Sc on cation sites, in a cell of 48 formula units, as a film at -2% strain: the number n changes"], "method": "Plane-wave PAW DFT in our DFT code, at 0 K, in a neutral periodic cell of 48 formula units, Ga44Sc4N48, with a smooth cutoff centred at 570 eV (510 in HSE06). Structures were searched with the learned potential PET-MAD, and relaxed on the forces of r²SCAN+rVV10. The cations are in one fixed quasi-random arrangement. The film is a bulk cell with no surfaces, whose plane is held at this strain from the same composition's stress-free wurtzite phase (positive is tensile). Its height is free. Values in r²SCAN, PBEsol and LDA are each relaxed again in that functional, on its own lattice. Gaps are between the last filled and the first empty level on four k-points that include Γ, after a search for lower electronic states, and HSE06's are on the r²SCAN+rVV10 structures. Optical permittivities and Born charges are by perturbation theory, on k-points that our DFT code refines. The ions' harmonic response, the stiffness and the Berry phases are by finite differences on a shifted 2×2×2 k-mesh.", "definitions": "Permittivities are relative and at fixed strain, stiffnesses are at fixed field, and piezoelectric constants are the proper ones. All are those of one domain, with no part from moving walls, hopping defects or a change of phase. Axis 3 is c, from a cation to the anion that it bonds along c, and the tensors are averaged about it. d33f = e33/C33 and e31f = e31 − e33·C13/C33 are a clamped film's, kt² = e33²/(e33² + ε₀·ε33·C33), and the sound speed is the longitudinal one at open circuit. Stiffnesses are the slopes of the stress in the strained state, and C13 is that of σ3. The effective polar frequency is that at which one vibration with all the Born charges' strength would give the ions' part of the permittivity. The shifts are means along axis 3, for a field or a strain along it, and linearity is tested only there. Coordinations are Hoppe's effective ones.", "known_errors": ["Mean errors of r²SCAN+rVV10 against measurements at room temperature, with marks that were set beforehand: undoped wurtzites' stiffness, 5% on 15 values (mark 10%); undoped wurtzites' piezoelectric constants, 17% on 6 values (mark 20%); undoped wurtzites' static permittivity, 8% on 5 values (mark 15%); d33 in wurtzite alloys other than AlScN, 57% on 4 values (mark 30%), which misses; their gain in d33, 37% on 6 changes with doping (mark 50%); wurtzites' optical permittivity, 12% on 11 values (mark 10%) and 37% on 5 changes with doping (mark 50%), which misses.", "For GaN alone, the sizes were off by these amounts: static permittivity +0 to +1% (2 values); stiffness −2 to +5% (5 values); optical permittivity +1% (1 value).", "Most alloys' measured values are films' or resonators', and laboratories differ by up to about half, so that error may not all be the method's. Strained films, GaN's piezoelectric constants and hosts other than AlN, GaN and ZnO weren't checked against measurements.", "Against denser k-meshes, in three alloys, the semilocal permittivities, stiffnesses and e33 moved by 0.2% at most, and the shears' e by under 2%.", "In 8 polar cells VASP, along our DFT code's patterns of shifts, differed on average by 12.6% in the ions' part of ε33, 1.2% in e33 and 0.3% in C33.", "In 12 nitride alloys, the standard deviation between two or three quasi-random arrangements was 0 to 8% in e33, 1 to 12% in d33f and 0 to 5% in ε33."], "phases": {"wurtzite": {"static_permittivity_33": {"r²SCAN+rVV10": 10.7, "r²SCAN": 10.8, "PBEsol": 11.32, "LDA": 10.87}, "static_permittivity_11": {"r²SCAN+rVV10": 9.4, "r²SCAN": 9.44, "PBEsol": 9.95, "LDA": 9.62}, "optical_permittivity_33": {"r²SCAN+rVV10": 5.67, "r²SCAN": 5.65, "PBEsol": 6.14, "LDA": 5.98}, "optical_permittivity_11": {"r²SCAN+rVV10": 5.37, "r²SCAN": 5.36, "PBEsol": 5.82, "LDA": 5.67}, "e33_C_per_m2": {"r²SCAN+rVV10": 0.66, "r²SCAN": 0.6, "PBEsol": 0.62, "LDA": 0.68}, "e31_C_per_m2": {"r²SCAN+rVV10": -0.63, "r²SCAN": -0.6, "PBEsol": -0.61, "LDA": -0.65}, "e15_C_per_m2": {"r²SCAN+rVV10": -0.42, "r²SCAN": -0.39, "PBEsol": -0.4, "LDA": -0.43}, "d33f_pm_per_V": {"r²SCAN+rVV10": 1.66, "r²SCAN": 1.52, "PBEsol": 1.63, "LDA": 1.69}, "e31f_C_per_m2": {"r²SCAN+rVV10": -0.82, "r²SCAN": -0.77, "PBEsol": -0.8, "LDA": -0.85}, "thickness_coupling_kt2_percent": {"r²SCAN+rVV10": 1.1, "r²SCAN": 0.9, "PBEsol": 1.0, "LDA": 1.2}, "C33_GPa": {"r²SCAN+rVV10": 400, "r²SCAN": 395, "PBEsol": 378, "LDA": 404}, "C11_GPa": {"r²SCAN+rVV10": 368, "r²SCAN": 366, "PBEsol": 347, "LDA": 368}, "C12_GPa": {"r²SCAN+rVV10": 165, "r²SCAN": 161, "PBEsol": 156, "LDA": 168}, "C13_GPa": {"r²SCAN+rVV10": 118, "r²SCAN": 114, "PBEsol": 113, "LDA": 122}, "C44_GPa": {"r²SCAN+rVV10": 84, "r²SCAN": 85, "PBEsol": 79, "LDA": 83}, "sound_speed_along_c_km_per_s": {"r²SCAN+rVV10": 8.18, "r²SCAN": 8.15, "PBEsol": 7.97, "LDA": 8.13}, "gap_eV": {"r²SCAN+rVV10": 2.64, "r²SCAN": 2.65, "PBEsol": 2.17, "LDA": 2.4, "HSE06": 3.54}, "lattice_constants_A": {"r²SCAN+rVV10": [3.141, 5.251], "r²SCAN": [3.148, 5.261], "PBEsol": [3.146, 5.261], "LDA": [3.116, 5.216]}, "what_explains_them_in_r²SCAN+rVV10": {"c_over_a": 1.672, "mean_u": 0.3724, "least_and_most_buckling_of_a_column_A": [0.61, 0.7], "volume_per_cation_site_A3": 22.44, "density_g_per_cm3": 6.044, "by_element": {"Ga": {"coordination": 4.0, "bond_A": 1.93, "bader_charge_e": 1.67, "born_charge_11_33_e": [2.62, 2.77], "shift_against_N_pm_per_MV_per_cm": 0.22, "shift_against_N_pm_per_percent_of_strain": 0.69}, "Sc": {"coordination": 4.0, "bond_A": 2.044, "bader_charge_e": 1.89, "born_charge_11_33_e": [3.03, 3.16], "shift_against_N_pm_per_MV_per_cm": 0.26, "shift_against_N_pm_per_percent_of_strain": 2.12}, "N": {"coordination": 4.0, "bond_A": 1.936, "bader_charge_e": -1.68, "born_charge_11_33_e": [-2.66, -2.8]}}, "mean_stress_in_the_plane_GPa": -8.8, "effective_polar_frequency_11_33_per_cm": [577, 545], "ions'_part_of_the_permittivity_33": {"linear": 5.03, "between fields of ±1 MV/cm": 5.04}, "with_the_ions_clamped": {"e33_C_per_m2": -0.97, "C33_GPa": 470}, "ions'_part_of_e33_C_per_m2": {"linear": 1.63, "between strains of ±0.5%": 1.63}}}}, "changes": {"from": "GaN with Sc on 8.33% of the cation sites, as a (0001) film at 0% biaxial strain", "the wurtzite phase's static permittivity along c": {"r²SCAN+rVV10": -0.4, "r²SCAN": -0.39, "PBEsol": -0.43, "LDA": -0.42, "methods_agree_on_the_sign": "yes"}, "the wurtzite phase's e33, in C/m²": {"r²SCAN+rVV10": -0.33, "r²SCAN": -0.32, "PBEsol": -0.33, "LDA": -0.34, "methods_agree_on_the_sign": "yes"}, "the wurtzite phase's d33 with its plane clamped, in pm/V": {"r²SCAN+rVV10": -1.14, "r²SCAN": -1.12, "PBEsol": -1.2, "LDA": -1.16, "methods_agree_on_the_sign": "yes"}, "the wurtzite phase's thickness coupling kt², in %": {"r²SCAN+rVV10": -1.6, "r²SCAN": -1.5, "PBEsol": -1.5, "LDA": -1.6, "methods_agree_on_the_sign": "yes"}, "the wurtzite phase's C33, in GPa": {"r²SCAN+rVV10": 47, "r²SCAN": 45, "PBEsol": 43, "LDA": 47, "methods_agree_on_the_sign": "yes"}}, "r²SCAN+rVV10_structure_of_the_wurtzite_phase": {"cell_A": [[9.424, 0.0, 0.0], [0.0, 10.882, 0.0], [0.0, 0.0, 10.503]], "fractional_positions": {"Ga": "0.9994 0.0010 0.0002; 0.1657 0.2501 0.9995; 0.0008 0.1669 0.2503; 0.1631 0.4160 0.2481; 0.9974 0.9998 0.5000; 0.1635 0.2508 0.4998; 0.0000 0.1669 0.7497; 0.1647 0.4170 0.7524; 0.9989 0.5003 0.9999; 0.1653 0.7497 0.0002; 0.0010 0.6668 0.2500; 0.1638 0.9159 0.2475; 0.9969 0.4992 0.5004; 0.1630 0.7514 0.4996; 0.0005 0.6659 0.7497; 0.1643 0.9163 0.7534; 0.3327 0.0000 0.0006; 0.5003 0.2483 0.0028; 0.3313 0.1687 0.2481; 0.5021 0.4129 0.2484; 0.5031 0.2477 0.4971; 0.3321 0.1645 0.7520; 0.3320 0.5009 0.0043; 0.4984 0.7510 0.9973; 0.3313 0.6709 0.2483; 0.5004 0.9184 0.2472; 0.5022 0.7518 0.5029; 0.3307 0.6690 0.7517; 0.5008 0.9170 0.7528; 0.6676 0.0003 0.9999; 0.8335 0.2495 0.9998; 0.6681 0.1655 0.2499; 0.8349 0.4136 0.2501; 0.6703 0.9988 0.4997; 0.8335 0.2494 0.4997; 0.6679 0.1634 0.7492; 0.8361 0.4159 0.7504; 0.6681 0.4987 0.0008; 0.8356 0.7515 0.9978; 0.8357 0.9187 0.2496; 0.6717 0.4993 0.5014; 0.8345 0.7505 0.5029; 0.6690 0.6684 0.7501; 0.8348 0.9173 0.7504", "Sc": "0.3331 0.0001 0.4988; 0.5006 0.4145 0.7520; 0.3317 0.5015 0.4939; 0.6668 0.6678 0.2496", "N": "0.0002 0.0024 0.1850; 0.1653 0.2506 0.1842; 0.9991 0.1654 0.4363; 0.1550 0.4130 0.4314; 0.0003 0.0009 0.6861; 0.1670 0.2504 0.6867; 0.9999 0.1669 0.9351; 0.1661 0.4170 0.9384; 0.9983 0.5008 0.1851; 0.1648 0.7498 0.1847; 0.9986 0.6651 0.4365; 0.1564 0.9141 0.4315; 0.0003 0.4995 0.6863; 0.1650 0.7516 0.6860; 0.0003 0.6660 0.9348; 0.1654 0.9164 0.9387; 0.3315 0.0012 0.1877; 0.5005 0.2466 0.1871; 0.3318 0.1762 0.4317; 0.5111 0.4128 0.4340; 0.3317 0.9977 0.6957; 0.4999 0.2390 0.6816; 0.3330 0.1672 0.9378; 0.4986 0.4162 0.9479; 0.3330 0.5007 0.1919; 0.4919 0.7549 0.1802; 0.3334 0.6792 0.4325; 0.5103 0.9140 0.4316; 0.3257 0.5043 0.6894; 0.4996 0.7504 0.6891; 0.3319 0.6667 0.9372; 0.5006 0.9180 0.9375; 0.6682 0.0000 0.1850; 0.8345 0.2482 0.1856; 0.6694 0.1642 0.4352; 0.8340 0.4149 0.4356; 0.6679 0.9975 0.6858; 0.8331 0.2495 0.6858; 0.6668 0.1668 0.9355; 0.8339 0.4157 0.9356; 0.6688 0.4918 0.1840; 0.8424 0.7553 0.1818; 0.6678 0.6663 0.4462; 0.8342 0.9154 0.4357; 0.6758 0.5035 0.6854; 0.8356 0.7516 0.6881; 0.6672 0.6667 0.9376; 0.8337 0.9179 0.9353"}}, "run_times": ["one phase's search with PET-MAD, and its r²SCAN+rVV10 relaxations in our DFT code (96 atoms): 119 s on 4 vCPUs (AMD EPYC).", "one phase's search with PET-MAD, and its r²SCAN+rVV10 relaxations in our DFT code (96 atoms): 130 s on 8 vCPUs (AMD EPYC).", "one phase's r²SCAN+rVV10 relaxations in our DFT code as a clamped film, with starts and steps from PET-MAD (96 atoms): 89 s on 8 vCPUs (Intel Xeon).", "r²SCAN+rVV10 relaxations and responses to fields and strains, for 1 phase, in our DFT code (96 atoms): 116 s on one H200.", "the phases relaxed again in r²SCAN, in our DFT code, with steps from PET-MAD (96 atoms): 123 s on 8 vCPUs (AMD EPYC).", "r²SCAN relaxations and responses to fields and strains, for 1 phase, in our DFT code (96 atoms): 75 s on one H200.", "the phases relaxed again in PBEsol, in our DFT code, with steps from PET-MAD (96 atoms): 73 s on 8 vCPUs (AMD EPYC).", "PBEsol relaxations and responses to fields and strains, for 1 phase, in our DFT code (96 atoms): 78 s on one H200.", "the phases relaxed again in LDA, in our DFT code, with steps from PET-MAD (96 atoms): 91 s on 8 vCPUs (AMD EPYC).", "LDA relaxations and responses to fields and strains, for 1 phase, in our DFT code (96 atoms): 63 s on one H200.", "HSE06 single points in our DFT code, with a search for lower electronic states (96 atoms): 20 s on one H200."]}